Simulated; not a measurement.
{"formula": "BaCu3Al2", "space_group": "Cmcm", "property": "plasma frequency and Fermi velocity", "method": {"name": "r²SCAN", "program": "The DFT code and BoltzTraP2 26.3.1", "known_error": "In our tests on 28 metals, its plasma frequencies missed the measured ones by 13% in the median and were mostly too high, most of all in the magnets Fe and FeSn, at 1.7 and 2.6 times the measured."}, "notes": ["BoltzTraP2 interpolated the bands from 1088 irreducible k-points. The sums over the Fermi surface are at 300 K, without spin–orbit coupling. The plasma frequency is Drude's, unscreened. All electrons are taken to have one mean free path λ, which isn't calculated. Correlations that make electrons heavier are left out."], "values": {"plasma_frequency_eV": 3.35, "rms_fermi_velocity_1e5_m_per_s": 4.27, "resistivity_times_mean_free_path_1e-16_ohm_m2": 20.5, "lowest_plasma_frequency_eV": 2.85, "highest_plasma_frequency_eV": 3.93, "resistivity_times_mean_free_path_along_best_axis_1e-16_ohm_m2": 16.1, "resistivity_times_mean_free_path_along_worst_axis_1e-16_ohm_m2": 25.7}, "structure": {"cell": {"a": 10.572, "b": 8.066, "c": 5.275}, "sites": [["Ba", "4c", 0, 0.1675, 0.25], ["Cu", "4c", 0, 0.5762, 0.25], ["Cu", "8g", 0.2025, 0.7682, 0.25], ["Al", "8e", 0.3033, 0, 0]], "relaxed_in": "r²SCAN", "starting_structure": "a calculated one from the Alexandria database"}, "ground_state": {"method": "r²SCAN", "program": "dft", "energy_above_hull_meV_per_atom": 4, "magnetic_order": "none"}, "notes_on_the_results": {"notes": ["The plasma frequency is 3.93 eV along c, 3.18 along b and 2.85 along a, with a root mean square of 3.35. On their own k-mesh, these sums have 0.44 states per eV and atom at the Fermi level.", "The resistivity times λ is 16.1 × 10⁻¹⁶ Ω m² along c, 22.0 along b and 25.7 along a, with a harmonic mean of 20.5."]}, "run_times": {"this_property": ["r²SCAN single point with band energies, 8 runs (12 atoms, 192 k-points): from 9 s (bands at 64 k-points) to 30 s (bands at 320 k-points) on 16 vCPUs (AMD EPYC), summing to 3.0 min.", "BoltzTraP2, band interpolation and Boltzmann transport, 4 runs (12 atoms, 5 bands): from 4 s (64 irreducible k-points) to 7 s (1,088 irreducible k-points) on 4 vCPUs (Intel Xeon), summing to 19 s.", "Together these used 49 vCPU-minutes."]}}